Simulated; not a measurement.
{"formula": "Zr6InGa3", "space_group": "Cmcm", "property": "magnetic ordering temperature, exchange couplings and magnons", "method": {"name": "r²SCAN linear response, with a classical Monte Carlo", "program": "The DFT code and UppASD 6.0.2"}, "notes": ["The spins are turned slightly, with all the electrons free to relax, and the energy is mapped on E = −Σ J e·e over pairs of unit vectors, so a positive J favours parallel spins.", "The Curie–Weiss temperature is much rougher than an ordering temperature, and can have the wrong sign where couplings compete.", "A coupling's neighbours are the number of such pairs that an atom of its first site has, on average.", "An element's sites are numbered as they come in the structure.", "The remaining notes are on the crystal's structure and ground state.", "r²SCAN can give a metal moments that are too large, or that the real one lacks, and can choose the wrong order."], "caution": "Some of these results are doubtful; see the notes after them.", "values": {"neel_temperature_K": 303, "mean_field_temperature_K": 363, "curie_weiss_temperature_K": 8.8, "model_keeps_the_order": true, "magnon_bandwidth_meV": 175, "fastest_magnon_speed_km_per_s": 55, "slowest_magnon_speed_km_per_s": 31, "mean_spins_with_what_they_induce_μB": {"Zr3": 1.65}, "chief_couplings": [{"pair": "Zr3–Zr3", "distance_Å": 3.75, "neighbours": 2, "spins": "opposed", "J_meV": -9.0}, {"pair": "Zr3–Zr3", "distance_Å": 5.17, "neighbours": 1, "spins": "parallel", "J_meV": 8.7}, {"pair": "Zr3–Zr3", "distance_Å": 5.27, "neighbours": 2, "spins": "parallel", "J_meV": 8.8}, {"pair": "Zr3–Zr3", "distance_Å": 5.36, "neighbours": 1, "spins": "parallel", "J_meV": 8.7}, {"pair": "Zr3–Zr3", "distance_Å": 6.42, "neighbours": 2, "spins": "opposed", "J_meV": -2.9}, {"pair": "Zr3–Zr3", "distance_Å": 6.46, "neighbours": 4, "spins": "opposed", "J_meV": -3.6}]}, "structure": {"cell": {"a": 10.526, "b": 10.538, "c": 7.499}, "sites": [["Zr", "8e", 0.1839, 0, 0], ["Zr", "8f", 0, 0.3304, 0.0077], ["Zr", "8g", 0.2456, 0.2475, 0.25], ["In", "4c", 0, 0.8753, 0.25], ["Ga", "4c", 0, 0.1268, 0.25], ["Ga", "8g", 0.1216, 0.5027, 0.25]], "relaxed_in": "r²SCAN", "starting_structure": "a calculated one from the Alexandria database"}, "ground_state": {"method": "r²SCAN", "program": "dft", "energy_above_hull_meV_per_atom": 34, "magnetic_order": "antiferromagnetic"}, "notes_on_the_results": {"notes": ["In this calculation it is a metal.", "All of one atom's couplings add up to: Zr3 +93.8 meV. In such a sum each counts as positive where it favours this order. The model fades them out between 12 and 24 Å, and each sum is of the faded ones, though the chief couplings are given whole. In the model, parallel spins lie 46 meV per spin above this order, with the structure held.", "In the model this order is stable against every small turn, so no spiral, canting or other order lies lower.", "The magnons are from linear spin-wave theory without anisotropy. The higher magnons would be broadened by the electrons' spin flips.", "The response is on a k-mesh of 250 points, with a smearing of 0.1 eV.", "A metal's distant couplings converge slowly. In our test on 142 metals of up to 16 atoms, by the force theorem, a k-mesh 1.5 times as fine, with the couplings faded out by 36 Å, changed the mean-field temperature by a median 1%. It changed those stiffnesses and magnon speeds that we would give as values by a median 3%, and one in ten by over 14%, and it reversed the order's stability against small turns in 9 of the metals."]}, "run_times": {"this_property": ["r²SCAN single point (20 atoms, 36 k-points, spin-polarised, light settings): 91 s on 4 vCPUs (Intel Xeon).", "r²SCAN single point with exchange couplings (20 atoms, 250 k-points, spin-polarised): 33 min on 60 vCPUs (Intel Xeon).", "UppASD, classical Heisenberg Monte Carlo temperature scan with the model's ground state and spin waves (4 spins and 1,132 couplings per cell, supercells of some thousands of spins): 5.7 min on 2 vCPUs (AMD EPYC).", "Together these used 33 vCPU-hours."]}}